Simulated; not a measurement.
{"formula": "Cs2NbCl6", "space_group": "Fm-3m", "property": "orbital make-up of the electronic states", "method": {"name": "r²SCAN+rVV10, with Löwdin's projections of the states", "program": "our DFT code", "known_error": "In our tests on 61 crystals, our DFT code and VASP agreed within 0.05 eV on a centre and 1 point on a share nine times in ten, but another choice of orbitals often changes a share by 10 to 60% of itself, and typically moves a centre by 0.1 eV, or by 0.3 for an early metal's d and 0.7 for a metal's p."}, "notes": ["Our DFT code projects the states on free atoms' orbitals, made orthogonal by Löwdin's method, and our own script averages over energy, so counts and shares are approximate.", "A shell's centre is the mean energy of the middle 80% of its filled states, over all its element's atoms, and its marks are the means around their 10% and 90% points. Its count includes its share of the bonds, so a formally empty shell has one too.", "Energies are from the valence-band top, and states are counted down to −17 eV. A shell may have gaps between its marks, so its centre is a mean and needn't be a level. Weight in a distant band can pull a mark far out, and the centre too.", "The shares of the highest filled and the lowest empty state are means over any states that are degenerate with them. Those within 0.3 eV can differ, since a flatter band nearby can outweigh that state.", "The rest of the states lies in shells that aren't named, such as most elements' outer s, or in no orbital, as between the atoms. Most metals' empty p shells aren't projected on, so their neighbours' counts and shares take in part of that weight.", "The empty d shell of Cs isn't projected on, so the other atoms' shares take in part of that weight.", "These states are calculated without spin–orbit coupling, which would split Cs 5p.", "The remaining notes are on the crystal's structure and ground state.", "Without a U, the gap in r²SCAN+rVV10 of a compound with moments on an open d shell can be several times too narrow.", "r²SCAN+rVV10 can choose the wrong magnetic order, or give one to a crystal that really has none."], "caution": "The crystal's structure or ground state is in some doubt; see the notes after the results.", "values": {"filled_shells": {"Cs 5p": {"electrons_per_atom": 6.0, "centre_eV": -8.16, "lower_mark_eV": -8.3, "upper_mark_eV": -7.6}, "Nb 4d": {"electrons_per_atom": 3.5, "centre_eV": null, "lower_mark_eV": null, "upper_mark_eV": -0.1}, "Cl 3p": {"electrons_per_atom": 5.5, "centre_eV": -3.77, "lower_mark_eV": -5.2, "upper_mark_eV": -2.8}}, "shares_within_0.3_eV_of_the_valence_band_top_percent": {"Nb 4d": 69, "Cl 3p": 27, "the rest": 5}, "shares_within_0.3_eV_of_the_conduction_band_bottom_percent": {"Nb 4d": 72, "Cl 3p": 23, "the rest": 4}, "shares_of_the_highest_filled_state_percent": {"Nb 4d": 68, "Cl 3p": 27, "the rest": 4}, "shares_of_the_lowest_empty_state_percent": {"Nb 4d": 72, "Cl 3p": 23, "the rest": 5}, "other_spins_edge_below_the_valence_band_top_eV": 2.49, "other_spins_edge_above_the_conduction_band_bottom_eV": 0.44, "top_and_bottom_have_opposite_spins": false}, "structure": {"cell": {"a": 10.224}, "sites": [["Cs", "8c", 0.25, 0.25, 0.25], ["Nb", "4a", 0, 0, 0], ["Cl", "24e", 0.2373, 0, 0]], "relaxed_in": "r²SCAN+rVV10", "starting_structure": "a calculated one, made by putting other elements into a structure from the Materials Project or the Crystallography Open Database and relaxing it with the learned potential PET-OMat"}, "ground_state": {"method": "r²SCAN+rVV10", "program": "our DFT code", "energy_above_hull_meV_per_atom": 0, "magnetic_order": "ferromagnetic"}, "notes_on_the_results": {"notes": ["Part of Nb 4d lies far down, among the s bands, which pull its lower mark down to −11.6 eV, and can pull its centre too, which comes out at −4.46 eV, so neither is given as a value.", "The highest energy at which Cs 5p holds most of the states is −8.01 eV, and the next band begins 2.15 eV above that.", "The remaining notes are on the crystal's structure and ground state.", "A distortion to a lower symmetry strains the crystal by up to 0.7% and shifts atoms by up to 0.02 Å, which is averaged out in the structure that is given."]}, "run_times": {"this_property": ["Our DFT code, r²SCAN+rVV10 single point with density of states (9 atoms, 5×5×5 k-mesh, 10×10×10 k-mesh for the density of states, spin-polarised): 17 s on 16 vCPUs (AMD EPYC)."]}}